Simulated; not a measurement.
{"formula": "CaYF5", "space_group": "C2/c", "property": "large polarons", "method": {"name": "r²SCAN, by Fröhlich's model and Feynman's solution of it, from the band masses, the Born charges and the vibrations at Γ", "program": "dft", "known_error": "In our tests on six simple semiconductors and halides, the electrons' coupling lay within 20% of the value that follows from measurements in five (listed by Devreese, arXiv:cond-mat/0004497) and was half of it in CuCl (whose measured phonon we took from memory), and holes, edges of d or f bands and compounds of Pb, Bi or Po weren't tested."}, "notes": ["The remaining notes are on the crystal's structure and ground state.", "The gap of a halide in r²SCAN is typically 25 to 35% too narrow, by our tests."], "caution": "Some of these results are doubtful; see the notes after them.", "structure": {"cell": {"a": 4.204, "b": 15.231, "c": 5.536, "beta": 94.11}, "sites": [["Ca", "4e", 0, 0.1804, 0.25], ["Y", "4e", 0, 0.4222, 0.25], ["F", "4e", 0, 0.8721, 0.25], ["F", "8f", 0.0019, 0.3054, 0.9957], ["F", "8f", 0.2406, 0.4576, 0.6119]], "relaxed_in": "r²SCAN", "starting_structure": "a guess, made by putting other elements into another crystal's structure, and relaxing or resizing it with learned potentials"}, "values": {"electron_frohlich_coupling": null, "electron_polaron_binding_meV": null, "electron_polaron_mass_m_e": null, "hole_frohlich_coupling": null, "hole_polaron_binding_meV": null, "hole_polaron_mass_m_e": null, "mean_longitudinal_polar_phonon_meV": null}, "ground_state": {"method": "r²SCAN", "program": "dft", "energy_above_hull_meV_per_atom": 51, "magnetic_order": "none"}, "notes_on_the_results": {"notes": ["A vibration at Γ is imaginary, at 61i cm⁻¹, so the crystal would distort. That vibration's kinetic energy is 58% F and 40% Ca. The model can't be solved with that vibration. ε∞, which doesn't depend on the vibrations, is 2.39."]}, "run_times": {"this_property": ["r²SCAN DFPT Γ-point phonons, permittivity and Born charges with their ground state (14 atoms, 48 k-points, further k-points of its own for the field's response): 46 s on 16 vCPUs (Intel Xeon).", "r²SCAN single point with band energies (14 atoms, 48 k-points, bands at 105 k-points): 11 s on 16 vCPUs (Intel Xeon).", "r²SCAN single point with band energies, 6 runs (14 atoms, 48 k-points): from 9 s (bands at 5 k-points) to 13 s (bands at 15 k-points) on 4 vCPUs (Intel Xeon), summing to 67 s.", "Together these used 20 vCPU-minutes."]}}